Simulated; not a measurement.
{"formula": "Li6Mg3Tl", "space_group": "P2_1/m", "property": "Bader charges", "method": {"name": "r²SCAN, with Bader's analysis of the density", "program": "our DFT code", "known_error": "In our tests on over 100 crystals, our DFT code's and VASP's mean charges of an element differed by 0.01 e in the median, and by about 0.3 e at most, in perchlorates, where our DFT code's match a calculation with all the electrons."}, "notes": ["Sites are numbered by element in the order of the structure's list, and are given only where an element's atoms differ by 0.05 e or more.", "A Bader charge is not an oxidation state: in a salt it's usually smaller, and in an alloy it also counts how the atoms share the space.", "Our own script averages the atoms' charges, and gives any maximum of the density on a bond between two like atoms of a non-metal or metalloid to those atoms.", "Electrons between the atoms, as in an electride, count as an atom's unless the density has a maximum there.", "The values leave out spin–orbit coupling."], "structure": {"cell": {"a": 8.312, "b": 4.81, "c": 10.286, "beta": 106.01}, "sites": [["Li", "2e", 0.0435, 0.25, 0.4005], ["Li", "2e", 0.1439, 0.25, 0.7002], ["Li", "2e", 0.2282, 0.25, 0.9953], ["Li", "2e", 0.4435, 0.25, 0.6071], ["Li", "2e", 0.6565, 0.25, 0.204], ["Li", "2e", 0.8629, 0.25, 0.8191], ["Mg", "2e", 0.3469, 0.25, 0.2986], ["Mg", "2e", 0.5537, 0.25, 0.9072], ["Mg", "2e", 0.7399, 0.25, 0.5099], ["Tl", "2e", 0.9475, 0.25, 0.1149]], "relaxed_in": "r²SCAN", "starting_structure": "a calculated one from the Alexandria database"}, "values": {"mean_charges_e": {"Li": 0.84, "Mg": -0.93, "Tl": -2.23}, "charges_of_unlike_sites_e": {"Mg1": -0.45, "Mg2": -0.76, "Mg3": -1.58}, "mean_basin_volumes_Å3": {"Li": 4.2, "Mg": 39.7, "Tl": 53.8}}, "ground_state": {"method": "r²SCAN", "program": "our DFT code", "energy_above_hull_meV_per_atom": 27, "magnetic_order": "none"}, "run_times": {"this_property": ["Our DFT code, r²SCAN single point with Bader charges (20 atoms, 240 k-points): 9 s on 16 vCPUs (AMD EPYC)."]}}